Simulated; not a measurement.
{"formula": "Ba4Bi3ZnO12", "space_group": "Im-3m", "property": "plasma frequency and Fermi velocity", "method": {"name": "r²SCAN", "program": "The DFT code and BoltzTraP2 26.3.1", "known_error": "In our tests on 28 metals, its plasma frequencies missed the measured ones by 13% in the median and were mostly too high, most of all in the magnets Fe and FeSn, at 1.7 and 2.6 times the measured."}, "notes": ["BoltzTraP2 interpolated the bands from 35 irreducible k-points. The sums over the Fermi surface are at 300 K, without spin–orbit coupling. The plasma frequency is Drude's, unscreened. All electrons are taken to have one mean free path λ, which isn't calculated. Correlations that make electrons heavier are left out."], "caution": "The crystal's structure or ground state is in some doubt; see the notes after the results.", "structure": {"cell": {"a": 8.498}, "sites": [["Ba", "8c", 0.25, 0.25, 0.25], ["Bi", "6b", 0, 0.5, 0.5], ["Zn", "2a", 0, 0, 0], ["O", "12d", 0.25, 0, 0.5], ["O", "12e", 0.2523, 0, 0]], "relaxed_in": "r²SCAN", "starting_structure": "a calculated one from the Alexandria database"}, "values": {"plasma_frequency_eV": 2.66, "rms_fermi_velocity_1e5_m_per_s": 8.13, "resistivity_times_mean_free_path_1e-16_ohm_m2": 56.8}, "ground_state": {"method": "r²SCAN", "program": "dft", "energy_above_hull_meV_per_atom": 0, "magnetic_order": "none"}, "notes_on_the_results": {"notes": ["On their own k-mesh, these sums have 0.063 states per eV and atom at the Fermi level.", "The remaining notes are on the crystal's structure and ground state.", "By the formula's charges, its Bi has a partly filled s shell, so in the real crystal those ions may split into two valences and open a gap. In our tests BaBiO₃, SrBiO₃ and BiO₂ were metals with one Bi site, but had gaps in lower forms with two."]}, "run_times": {"this_property": ["r²SCAN single point with band energies, 3 runs (20 atoms, 6×6×6 k-mesh): from 7 s (bands at 20 k-points) to 28 s (bands at 320 k-points) on 16 vCPUs (AMD EPYC), summing to 45 s.", "BoltzTraP2, band interpolation and Boltzmann transport, 2 runs (20 atoms, 1 band): 2 s (20 irreducible k-points) and 2 s (35 irreducible k-points) on 4 vCPUs (AMD EPYC).", "Together these used 12 vCPU-minutes."]}}